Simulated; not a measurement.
{"material": "amorphous Ta₇₁Ti₂₃Ba₆ oxide", "family": "optical oxide films and glasses", "design": {"base": "Ta", "second": "Ti", "second_percent": 23, "third": "Ba", "third_percent": 6, "fourth": null, "fourth_percent": 0}, "nominal_atomic_percent": {"Ba": 1.82, "O": 69.65, "Ta": 21.55, "Ti": 6.98}, "method": "The learned potential PET-MAD-S 1.6 cooled 6 melts of about 102 atoms (starting temperature 4300 to 4500 K) at 94 to 98 K/ps, with its pressure corrected to DFT's, to 45% of their starting temperature, and then to 300 K in a few ps. r²SCAN+rVV10 then relaxed each glass's atoms and volume at 0 K. Springs kept the hot anions from pairing. So fast a quench leaves more disorder than a real glass has, and the composition may really crystallise or unmix. VASP then calculated the cells in r²SCAN+rVV10 at one k-point, without spin. A cell counts as relaxed if no force is over 0.15 eV/Å. A learned potential proposes how the ions follow a strain or a field, and directions in which it slides are pinned. That can leave one cell's modulus a fifth too high. The moduli are Voigt's averages, an upper bound. Neighbours are counted within 1.32 times the cation's usual distance to its three nearest anions, and their means are over the cations. The mean bond length averages each kind of bond's median. The formation energy is from the elements' crystals and molecules, whose runs had their own cutoff and k-meshes, with no correction. The electrons' responses are plain r²SCAN's. The spectrum is of independent electrons on a finer mesh, with the empty bands raised by HSE06's shift. Tauc's line is fitted where α is 30,000 to 200,000 per cm, and no gap is given where it ends well below the cells' lowest transitions. The index is at 633 nm, from ε∞ in a finite field, with that spectrum's dispersion.", "check_against_measurements": {"summary": "Against measurements on dense films and bulk glasses of oxides and oxynitrides, this method's mean error, and its root-mean-square error in a change, were: density 1% low and 5% (45 cases); Young's modulus 18% low and 21% (29 cases); index 1% high and 3% (34 cases); dielectric constant κ 3% low and 37% (76 cases); Tauc gap 13% low and 23% (31 cases, and 1 with no value). Over amorphous materials of all sorts, they were 1% high and 2% for 50 bond lengths, and 1% high and 13% for 53 coordination numbers. No formation energy or thermal conductivity was compared.", "properties": {"density": {"bar": "met", "least_change_taken_as_resolved": "12%"}, "Young's modulus": {"bar": "missed, with an error in a change of 21% (23% among films), against a bar of 11% and 64% for predicting no change", "least_change_taken_as_resolved": "26%"}, "refractive index": {"bar": "missed, with an error in a change of 4.1% among films, against a bar of 3.5% and 19% for predicting no change", "least_change_taken_as_resolved": "7%"}, "dielectric constant κ": {"bar": "missed, with an error in a change of 37% (45% among films), against a bar of 15% and 90% for predicting no change", "least_change_taken_as_resolved": "57%"}, "Tauc gap": {"bar": "missed, with an error in a change of 23%, against a bar of 9% and 39% for predicting no change", "least_change_taken_as_resolved": "26%"}, "mean bond length": {"bar": "missed, with an error in a change of 2.7% among films, against a bar of 2% and 22% for predicting no change", "least_change_taken_as_resolved": "4%"}, "mean coordination number": {"bar": "missed, with an error in a change of 13% (15% among films), against a bar of 10% and 69% for predicting no change", "least_change_taken_as_resolved": "17%"}}}, "density_g_per_cm3": {"mean": 6.728, "standard_error": 0.104, "cells": 6}, "youngs_modulus_gpa": {"mean": 89.968, "standard_error": 5.341, "cells": 6}, "refractive_index": {"mean": 2.103, "standard_error": 0.015, "cells": 4}, "static_dielectric_constant": {"mean": 18.529, "standard_error": 0.428, "cells": 4}, "tauc_gap_ev": {"mean": 4.471, "standard_error": 0.063, "cells": 4}, "mean_coordination": {"mean": 5.762, "standard_error": 0.031, "cells": 6}, "mean_bond_length_angstrom": {"mean": 2.032, "standard_error": 0.005, "cells": 6}, "formation_energy_ev_per_atom": {"mean": -3.108, "standard_error": 0.003, "cells": 6}, "reuss_lower_bound_on_youngs_modulus_gpa": 79.985, "neighbours": {"Ba": {"O": {"number": 9.182, "median_distance_angstrom": 2.881}}, "O": {"Ba": {"number": 0.238, "median_distance_angstrom": 2.881}, "Ta": {"number": 1.755, "median_distance_angstrom": 1.957}, "Ti": {"number": 0.515, "median_distance_angstrom": 1.896}}, "Ta": {"O": {"number": 5.652, "median_distance_angstrom": 1.957}}, "Ti": {"O": {"number": 5.214, "median_distance_angstrom": 1.896}}}, "spectrum": {"note": "Near and below the gap it includes the defect states that so fast a quench leaves.", "photon_energy_ev": [3.5, 4.0, 4.5, 5.0, 5.5, 6.0, 6.5, 7.0, 7.5], "epsilon_2": [0.0, 0.0, 0.032, 0.745, 2.445, 4.31, 5.233, 5.454, 5.171]}, "notes_on_the_results": {"remarks": ["HSE06's highest filled and lowest empty levels at Γ, which may be a defect's, lie 4.19, 4.50, 4.63, 4.55 eV apart in the cells. It puts the six levels on each side of the gap 1.15 eV further apart, on average, than r²SCAN does.", "Tauc's line is fitted to the cells' mean r²SCAN spectrum of independent electrons, raised by that much, where α is 30,000 to 200,000 cm⁻¹. α first reaches 10,000 cm⁻¹ at 4.65 eV and 100,000 cm⁻¹ at 5.15 eV.", "The cells' own indices are 2.138, 2.077, 2.078, 2.118, and those cells' mean density is 6.597 g/cm³."]}, "run_times": ["melt and quench on the learned potential PET-MAD-S 1.6 (with VASP's single points, to correct its pressure), 6 runs (100 to 102 atoms): 8,078 to 9,484 s each on 4 vCPUs (AMD EPYC).", "r²SCAN+rVV10 relaxation in VASP, 6 runs (100 to 102 atoms): 565 to 3,217 s each on 16 vCPUs (AMD EPYC, Intel Xeon).", "r²SCAN response to a field in VASP, 4 runs (102 atoms): 1,446 to 3,010 s each on 16 vCPUs (AMD EPYC, Intel Xeon).", "r²SCAN+rVV10 force constants in VASP, 4 runs (102 atoms): 562 to 1,010 s each on 16 vCPUs (AMD EPYC, Intel Xeon).", "r²SCAN+rVV10 elastic constants in VASP, 6 runs (100 to 102 atoms): 980 to 1,639 s each on 16 vCPUs (AMD EPYC, Intel Xeon).", "HSE06 levels in VASP, 4 runs (102 atoms): 356 to 514 s each on 16 vCPUs (AMD EPYC).", "r²SCAN optical spectrum in VASP, 4 runs (102 atoms): 656 to 1,174 s each on 16 vCPUs (AMD EPYC, Intel Xeon).", "r²SCAN response to a field in VASP (again, by damped steps, as the Born charges had missed their sum rule) (102 atoms): 4,791 s on 16 vCPUs (AMD EPYC)."]}